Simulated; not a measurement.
{"material": "A free film of antipolar orthorhombic (Pbca) HfO2 with (211) faces, 5 layers of cations thick, at its crystal's own lattice, with 4 × (O replaced by NH) on each face of the cell", "series": ["A free film of antipolar orthorhombic (Pbca) HfO2 with (211) faces, 5 layers of cations thick, at its crystal's own lattice, with both faces ended alike. What changes is the ending.", "A free film of a compound in the phase antipolar orthorhombic (Pbca) with (211) faces, 5 layers of cations thick, at its crystal's own lattice, with 4 × (O replaced by NH) on each face of the cell. What changes is the compound."], "method": "Plane-wave PAW DFT in VASP 6.6.1, with static nuclei and a 600 eV cutoff, on a neutral periodic film of Hf40O72N8H8 with 14 Å of vacuum and a dipole correction. It was cut from the crystal's r²SCAN+rVV10 structure (indexed on a cell of 9.976, 5.215 and 5.042 Å at 90.0°, 90.0° and 90.0°), with a face of 7.254 × 12.335 Å at 88.9°. Energies are on a 1×1 k-mesh that is shifted off Γ. Levels are on a 2×2 one with Γ, which can miss a band's edge, and so are HSE06's energies, as differences from r²SCAN+rVV10's. One-shot HSE06 is HSE06's energy and levels on r²SCAN+rVV10's orbitals, without self-consistency. There is no vibrational energy, substrate or electrode. The learned potential PET-MAD, with an electrostatic term of ours, relaxed 796 arrangements of a face on 1 cut of the crystal, with the inside held, and then 48 whole films. It also relaxed 11 starts made from the forms that like films take at another thickness or strain, in a smaller cell or in a like compound. This film comes from such a start. With steps from PET-MAD, r²SCAN+rVV10 relaxed 8 structures, and this is the lowest that keeps the phase. The others ended +0.20, +0.50, +0.63, +0.71, +0.74, +0.79 and +0.91 eV from it. No larger cell was searched, and no other phase unless this film or a like one fell into it. Every atom was free, with no symmetry. The other functionals' values are single points on that structure and on its crystal's. By our own marks, a film keeps its phase if at most a twentieth of its middle layers' bonds break, as few are new, and as vectors they lie within 0.35 Å of the crystal's on average. A bond that moves by over 1.2 Å counts as broken.", "known_errors": ["We have no measured energy for this sort of ending.", "The crystals' ionisation energies in HSE06, one-shot or self-consistent, against 9 from photoemission on oxides and GaN: 7% off on average (our mark is 10%), and 3 are too large in size; the changes between them are 71% off (mark 50%), and 24 of 27 go the right way. This missed our marks.", "A search with twice the effort, from another seed, found a lower form, by over 0.02 J/m², in 3 of 34 films with an ending or moved ions that keep their phase. The largest gain was 0.09 J/m², or 8% of their mean surface energy.", "The records give the forms so found, but a film with no such start may have missed as much.", "With hydrogen on the faces, the levels depend on which of several nearly tied arrangements is lowest. In 33 of our first 94 watered films with several forms, those within 0.1 eV of each other differed by over 0.5 eV in the vacuum's step, and by up to 1.9 eV, or 30% of an ionisation energy.", "In PBEsol, Quantum ESPRESSO's energies for each area differ from VASP's by 1.1% on average, in 82 of our bare films.", "On average over the 348 of our bare HfO2 films that had both, one-shot HSE06 differs from self-consistent HSE06 by 0.3% in the energy for each area, +0.05 eV (+0.6%) in the ionisation energy and +0.13 eV (+2.5%) in the gap.", "Another code, our DFT code, with its own PAW files, puts the polar, antipolar and tetragonal crystals' r²SCAN+rVV10 energies over the monoclinic's within 2.1 meV per cation of VASP's, and within 3.5%."], "thickness_at_the_crystal's_density_nm": 1.47, "r²SCAN+rVV10_phase": "Of the 106 bonds that its middle has as cut, it has broken 0, and it has made 0 new. As vectors they lie 0.03 Å from the crystal's. The coordination there is 6.9. So it keeps its phase.", "energies": {"about": "The film's energy over that of its crystal and the gases, for the area of its two faces, so it's their mean. The cell takes up 8 NH3 and gives off 8 H2O, as free molecules at 0 K.", "surface_energy_J_per_m2": {"r²SCAN+rVV10": 2.341, "r²SCAN": 2.102, "PBEsol": 1.934, "LDA": 2.181, "one-shot HSE06": 1.897, "spread_as_percent_of_the_main_value": 19}, "the_compound's_usual_phase": "monoclinic (P2₁/c)", "the_film's_energy_over_that_phase's_crystal_and_the_gases_meV_per_cation": {"r²SCAN+rVV10": 677.6, "r²SCAN": 631.0, "PBEsol": 582.3, "LDA": 637.8, "one-shot HSE06": 586.5}, "its_own_crystal's_part_of_that_meV_per_cation": {"r²SCAN+rVV10": 24.0, "r²SCAN": 44.1, "PBEsol": 42.3, "LDA": 28.9, "one-shot HSE06": 56.9}, "coverage": "4.47 × (O replaced by NH) per nm²", "energy_of_the_change_from_the_bare_film_eV": {"for": "each (O replaced by NH)", "r²SCAN+rVV10": 0.98, "r²SCAN": 1.013, "PBEsol": 0.888, "LDA": 0.884, "one-shot HSE06": 0.919, "methods_agree_on_the_sign": "yes"}}, "r²SCAN+rVV10_stress": {"about": "The film's stress beyond its crystal's, as the mean of its two faces. It's positive where a face would shrink, and x is along the cell's first axis.", "surface_stress_N_per_m": {"xx": 3.25, "yy": 3.32, "xy": 0.28}}, "levels_eV": {"the_top's_vacuum_over_the_bottom's": {"r²SCAN+rVV10": 0.0, "r²SCAN": 0.0, "PBEsol": 0.0, "LDA": 0.0}, "about_the_edges": "Against the vacuum beside each face. The film's own edges are its last filled and first empty levels, wherever in the film they lie. The crystal's edges are those of the bulk, placed by the mean potential at the middle layers' cations, so they leave out surface states and confinement.", "the_film's_own_edges": {"r²SCAN+rVV10": {"top": {"ionisation_energy": 6.01, "electron_affinity": 1.61}, "bottom": {"ionisation_energy": 6.01, "electron_affinity": 1.61}, "gap": 4.4}, "one-shot HSE06": {"top": {"ionisation_energy": 6.65, "electron_affinity": 1.14}, "bottom": {"ionisation_energy": 6.65, "electron_affinity": 1.14}, "gap": 5.51}}, "the_crystal's_edges": {"r²SCAN+rVV10": {"top": {"ionisation_energy": 6.47, "electron_affinity": 1.61}, "bottom": {"ionisation_energy": 6.47, "electron_affinity": 1.61}, "gap": 4.86}, "one-shot HSE06": {"top": {"ionisation_energy": 7.23, "electron_affinity": 1.13}, "bottom": {"ionisation_energy": 7.23, "electron_affinity": 1.13}, "gap": 6.1}}, "change_in_the_crystal's_ionisation_energy_from_the_bare_film_as_the_faces'_mean": {"r²SCAN+rVV10": -1.13, "one-shot HSE06": -1.13, "methods_agree_on_the_sign": "yes"}}, "r²SCAN+rVV10_structure": {"about": "Coordinations are Hoppe's effective ones, with their weighted bond lengths. An anion's charge is Bader's, with its hydrogens'. A face's anions are those down to 1.2 Å under its outer layer of cations.", "space_group_within_0.05_A": "P-1", "its_cut_leaves_two_like_faces": true, "the_crystal": {"coordination": 6.9, "bond_A": 2.132, "bader_charge_e": 2.66, "anions": ["8 O on 3 cations at 2.10 Å, -1.33 e", "8 O on 4 cations at 2.17 Å, -1.34 e"]}, "layers_of_cations_from_the_top": {"coordination": [5.8, 6.9, 6.9, 6.9, 5.8], "bond_A": [2.124, 2.137, 2.133, 2.137, 2.124], "bader_charge_e": [2.6, 2.65, 2.66, 2.65, 2.6]}, "spacings_between_them_A": [2.923, 2.934, 2.934, 2.922], "their_changes_from_the_crystal's_percent": [-0.3, 0.1, 0.1, -0.3], "each_face's_anions_and_any_foreign_ones_inside": {"top": ["2 NH on 3 cations at 2.28 Å, -1.25 e", "1 NH2 on 2 cations at 2.27 Å, -0.62 e", "2 O on 2 cations at 1.99 Å, -1.28 e", "6 O on 3 cations at 2.14 Å, -1.34 e", "4 O on 4 cations at 2.17 Å, -1.34 e"], "bottom": ["2 NH on 3 cations at 2.28 Å, -1.25 e", "1 NH2 on 2 cations at 2.27 Å, -0.62 e", "2 O on 2 cations at 1.99 Å, -1.28 e", "6 O on 3 cations at 2.14 Å, -1.34 e", "4 O on 4 cations at 2.17 Å, -1.34 e"], "inside": ["2 N on 4 cations at 2.11 Å, -1.64 e"]}, "cell_A": [[7.254, 0.0, 0.0], [0.246, 12.332, 0.0], [0.0, 0.0, 30.1]], "fractional_positions": {"H": "0.5250 0.1538 0.7666; 0.4926 0.0247 0.7633; 0.2302 0.2886 0.7600; 0.7076 0.7832 0.7586; 0.4700 0.9814 0.2414; 0.9475 0.4760 0.2399; 0.6850 0.7397 0.2367; 0.6526 0.6107 0.2334", "N": "0.4976 0.0933 0.7448; 0.2397 0.2858 0.7261; 0.7276 0.7719 0.7252; 0.2158 0.6127 0.6157; 0.9619 0.1519 0.3843; 0.4500 0.9927 0.2748; 0.9380 0.4787 0.2739; 0.6800 0.6711 0.2552", "O": "0.6126 0.4907 0.7281; 0.8871 0.9942 0.7278; 0.7507 0.2639 0.7249; 0.2164 0.7547 0.7198; 0.2537 0.9543 0.7068; 0.9928 0.5059 0.7032; 0.9913 0.1666 0.6759; 0.4817 0.6697 0.6755; 0.4780 0.1977 0.6670; 0.9635 0.6984 0.6665; 0.6122 0.9597 0.6664; 0.3474 0.4579 0.6642; 0.7369 0.3714 0.6535; 0.9846 0.9142 0.6394; 0.0975 0.3245 0.6315; 0.3565 0.8249 0.6295; 0.2398 0.0850 0.6279; 0.7163 0.5799 0.6259; 0.7374 0.1154 0.6214; 0.7183 0.7808 0.6063; 0.4758 0.3309 0.5908; 0.9718 0.4977 0.5779; 0.4706 0.9944 0.5771; 0.9656 0.0254 0.5689; 0.4789 0.5274 0.5683; 0.8483 0.2865 0.5656; 0.0910 0.7919 0.5647; 0.2235 0.1931 0.5578; 0.4645 0.7458 0.5404; 0.5963 0.1483 0.5330; 0.8368 0.6492 0.5317; 0.7255 0.9115 0.5304; 0.2094 0.4099 0.5278; 0.2228 0.9442 0.5213; 0.7113 0.4377 0.5177; 0.2111 0.6072 0.5070; 0.9666 0.1573 0.4930; 0.4664 0.3269 0.4823; 0.9549 0.8203 0.4787; 0.9683 0.3547 0.4722; 0.4523 0.8530 0.4695; 0.3408 0.1153 0.4683; 0.5814 0.6163 0.4670; 0.7132 0.0188 0.4596; 0.9542 0.5715 0.4422; 0.0867 0.9727 0.4353; 0.3294 0.4781 0.4344; 0.6988 0.2372 0.4317; 0.2121 0.7392 0.4310; 0.7071 0.7702 0.4229; 0.2059 0.2669 0.4221; 0.7020 0.4337 0.4092; 0.4593 0.9838 0.3937; 0.4404 0.6491 0.3786; 0.4614 0.1847 0.3741; 0.9379 0.6796 0.3721; 0.8212 0.9397 0.3705; 0.0802 0.4401 0.3685; 0.1931 0.8503 0.3606; 0.4408 0.3932 0.3465; 0.8302 0.3066 0.3357; 0.5654 0.8049 0.3336; 0.2141 0.0662 0.3335; 0.6996 0.5668 0.3330; 0.6960 0.0948 0.3246; 0.1864 0.5979 0.3241; 0.1848 0.2587 0.2968; 0.9238 0.8102 0.2932; 0.9612 0.0098 0.2802; 0.4270 0.5006 0.2750; 0.2905 0.7704 0.2722; 0.5650 0.2738 0.2719", "Hf": "0.9916 0.8565 0.7016; 0.5161 0.3568 0.6996; 0.2629 0.1190 0.6962; 0.7388 0.6093 0.6954; 0.7340 0.1009 0.6951; 0.9733 0.3381 0.6937; 0.4543 0.8372 0.6921; 0.2072 0.6089 0.6829; 0.9970 0.1792 0.6034; 0.4849 0.6783 0.6022; 0.7400 0.9430 0.6010; 0.2424 0.4449 0.5983; 0.4655 0.1671 0.5966; 0.9517 0.6695 0.5957; 0.2047 0.9318 0.5920; 0.7087 0.4296 0.5907; 0.4873 0.0058 0.5053; 0.9784 0.5082 0.5049; 0.7354 0.2685 0.5015; 0.2281 0.7711 0.5014; 0.9497 0.9935 0.4986; 0.4423 0.4961 0.4985; 0.1993 0.2564 0.4951; 0.6905 0.7587 0.4946; 0.4690 0.3350 0.4093; 0.9730 0.8328 0.4079; 0.2260 0.0951 0.4043; 0.7122 0.5975 0.4034; 0.9353 0.3197 0.4017; 0.4377 0.8216 0.3990; 0.6928 0.0863 0.3978; 0.1807 0.5853 0.3966; 0.9704 0.1557 0.3171; 0.7233 0.9274 0.3079; 0.2044 0.4264 0.3063; 0.4437 0.6636 0.3049; 0.4388 0.1553 0.3046; 0.9147 0.6455 0.3037; 0.6616 0.4077 0.3004; 0.1861 0.9080 0.2984"}}, "run_times": ["a crystal's r²SCAN+rVV10 relaxation in VASP, with steps from PET-MAD, 2 runs (12 to 24 atoms): 473 to 482 s each on 16 vCPUs (AMD EPYC).", "a search of the faces with the learned potential PET-MAD, 5 runs (120 to 128 atoms): 465 to 832 s each on 16 vCPUs (AMD EPYC, Intel Xeon).", "a film's r²SCAN+rVV10 relaxation in VASP, with steps from PET-MAD, 10 runs (120 to 128 atoms): 758 to 1,485 s each on 32 vCPUs (AMD EPYC, Intel Xeon).", "relaxations with the learned potential PET-MAD, 5 runs (120 to 128 atoms): 51 to 209 s each on 8 vCPUs (AMD EPYC, Intel Xeon).", "a film's single points in VASP, in r²SCAN+rVV10, r²SCAN, PBEsol and the LDA, with Bader's charges by critic2, 2 runs (120 to 128 atoms): 1,768 to 1,932 s each on 32 vCPUs (AMD EPYC).", "a film's one-shot HSE06 single point in VASP, after one in r²SCAN+rVV10, 2 runs (120 to 128 atoms): 4,079 to 5,178 s each on 32 vCPUs (AMD EPYC, Intel Xeon).", "a crystal's single points in VASP, in r²SCAN+rVV10, r²SCAN, PBEsol and the LDA, with Bader's charges by critic2 (24 atoms): 330 s on 8 vCPUs (AMD EPYC).", "a crystal's one-shot HSE06 single point in VASP, after one in r²SCAN+rVV10, 2 runs (24 atoms): 238 to 517 s each on 16 vCPUs (AMD EPYC, Intel Xeon).", "a crystal's single points in VASP, in r²SCAN+rVV10, r²SCAN, PBEsol and the LDA, with Bader's charges by critic2, 2 runs (12 to 24 atoms): 176 to 325 s each on 16 vCPUs (AMD EPYC).", "a crystal's one-shot HSE06 single point in VASP, after one in r²SCAN+rVV10 (12 atoms): 135 s on 8 vCPUs (AMD EPYC).", "a molecule's r²SCAN+rVV10 relaxation in VASP, and its single points in the other functionals, 2 runs (3 to 4 atoms): 344 to 457 s each on 16 vCPUs (AMD EPYC, Intel Xeon)."]}